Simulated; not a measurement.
{"formula": "Mn5Ru", "space_group": "C2/m", "property": "magnetic ground state among collinear orders", "method": {"name": "r²SCAN", "program": "dft", "known_error": "On metals of V to Ni other than oxides and halides in our tests, it told rightly whether a magnet has a net moment or is an antiferromagnet in 82 of 96, made strong magnets' net moments 14% too large on average, and gave moments to 13 of 22 that have no magnetic order. Its competing phases and elements may have used any of our builds. Put on one zero, their energies agreed within 0.13 meV per atom in nine of ten, but about one magnetic run in fifty ended in another state."}, "notes": ["The moments are spins alone, and a site's is that within a sphere whose radius is about 0.4 of its atom's shortest bond.", "A label such as Mn2 counts that element's sites, in the structure's order.", "Plain r²SCAN's moments in the antiferromagnetic metals that we tested were about right where the measured ones are large, but 1 to 2 μB too high where those are about 2 μB or less. Plain r²SCAN also gives moments, small or large, to many metals that have no magnetic order.", "r²SCAN's large moments on Mn made several metals' volumes over 5% too large in our tests."], "caution": "Some of these results are doubtful; see the notes after them.", "values": {"magnetic_order": "antiferromagnetic", "kind_of_order_is_decided_in_this_method": true, "net_moment_μB_per_formula_unit": 0.0, "site_moments_μB": {"Mn2": [3.66, -3.66], "Mn3": [3.66, -3.66], "Mn1": [3.73, -3.73], "Ru": [0.53, -0.53]}, "list_of_orders": [{"order": "the ground state's order (spins opposed in all of the Mn2–Mn2 pairs at 2.60 Å, all of the Mn1–Mn3 pairs at 2.65 Å, all of the Mn2–Mn3 pairs at 2.65 Å and all of the Mn1–Mn2 pairs at 2.69 Å)", "energy_meV_per_magnetic_atom": -399}, {"order": "spins opposed in none of the Mn2–Mn2 pairs at 2.60 Å, all of the Mn1–Mn3 pairs at 2.65 Å, all of the Mn2–Mn3 pairs at 2.65 Å and all of the Mn1–Mn2 pairs at 2.69 Å", "energy_meV_per_magnetic_atom": -321}, {"order": "spins opposed in all of the Mn2–Mn2 pairs at 2.60 Å, none of the Mn1–Mn3 pairs at 2.65 Å, none of the Mn2–Mn3 pairs at 2.65 Å and all of the Mn1–Mn2 pairs at 2.69 Å", "energy_meV_per_magnetic_atom": -312}, {"order": "parallel spins", "energy_meV_per_magnetic_atom": 0}]}, "structure": {"cell": {"a": 8.964, "b": 3.488, "c": 5.706, "beta": 108.51}, "sites": [["Mn", "2a", 0, 0, 0], ["Mn", "4i", 0.3273, 0, 0.6623], ["Mn", "4i", 0.3374, 0, 0.1696], ["Ru", "2c", 0, 0, 0.5]], "relaxed_in": "r²SCAN", "starting_structure": "a calculated one from the Alexandria database"}, "ground_state": {"method": "r²SCAN", "program": "dft", "energy_above_hull_meV_per_atom": 6}, "notes_on_the_results": {"notes": ["By their coarse meshes of k-points, the list's energies can be several meV off.", "The crystal's relaxation moved far from the starting structure.", "The crystal's relaxation began in space group Cm with 6 atoms in the primitive cell, and ended within 0.03 Å of the higher symmetry of space group C2/m.", "Spins are opposed in all of the Mn2–Mn2 pairs at 2.60 Å and in all of the Mn1–Mn3 pairs at 2.65 Å. The spins form alternating (010) layers, 1.7 Å apart.", "This is the lowest state found from 56 collinear starts. The list's distances and energies, per Mn, are from rougher runs with fewer k-points, on one structure close to the final one. With the two compared states relaxed and with the full k-points, this state lies 50 meV per Mn below the state that parallel spins led to. Some spins of a parallel start turned over by themselves, so there is no relaxed parallel state to compare with. The list leaves out further states, from −311 up."]}}